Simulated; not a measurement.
{"subject": "Diffusion of one Zn adatom on Si(100)-(2×1), with one OH and one H on each dimer, and every OH on the same side of the row", "series": ["Adatoms on Si(100)-(2×1), with one OH and one H on each dimer, and every OH on the same side of the row, in which the adatom changes"], "substrate": "The cell has H₂₄O₄Si₅₆ and one adatom, in 10.87 × 10.87 Å at 90°, and is 26.5 Å high. The slab was cut from the bulk crystal, with 7 atomic layers and an H-capped back. The lowest 2 layers and their H are held. The best arrangements from annealing with the learned potential PET-MAD-S were at most 0.01 eV lower in DFT. Its lattice constants are r²SCAN+rVV10's. The clean slab was relaxed in each semilocal method, also from one random shake, which found nothing lower by over 0.02 eV.", "method": {"r²SCAN+rVV10": "Plane-wave PAW in the DFT code, with a cutoff of 570 eV (the middle of a smooth one), 2 × 2 k-points shifted off Γ, Gaussian smearing of 0.01 eV extrapolated to zero, and a dipole correction. Spin is collinear, with a free moment. Each site and saddle is converged to 0.03 eV/Å on DFT's own forces, and each saddle's DFT curvature along its path is negative or nearly zero, unless a doubt says otherwise. Forces had an SCF tolerance of 1e-6 eV an atom, which is looser than the default. Each energy had the default, and the program's search for lower electronic states.", "rev-vdW-DF2": "Converged in the same way in the same cell, with a cutoff of 510 eV. r²SCAN+rVV10's points didn't give its barriers, so it had a search of its own, from those paths.", "PBEsol": "Converged in the same way in the same cell, with a cutoff of 510 eV. r²SCAN+rVV10's points didn't give its barriers, so it had a search of its own, from those paths.", "HSE06+D3(BJ)": "Single points on r²SCAN+rVV10's structures, at 510 eV, with the search for lower electronic states. D3 has its published weights, under which its coefficients can jump along a path, so the barriers are HSE06's without it. Only each route's highest saddle was repeated.", "search": "The learned potential PET-MAD-S v1.6.0, corrected to this case's 74 r²SCAN+rVV10 points, proposed the structures. From 25 unlike places it found 3 sites and traced 10 paths between sites. Exchange with the surface's atoms isn't covered. Every energy here is DFT's, but which sites a saddle joins, and the stability of each point in other directions, rest on that corrected potential. Two uncorrected potentials also relaxed starts on and between the surface's caps. DFT tried 4 proposals of theirs, which gave no site under the lowest until then. Routes that stop at a minimum beneath the surface weren't sought.", "left_out": "The energies have no zero-point or thermal part, and no spin–orbit coupling. The cell is neutral, and the surface has no defects but those named."}, "known_errors": ["Against 87 measured barriers on flat faces, mostly of metals, r²SCAN+rVV10's median error is 26% (0.08 eV), more often too high than too low, which misses our mark of 20%. Between cases that share an adatom or a substrate and differ by over 0.1 eV, it has the right order in 169 of 186 pairs, with a mean error of 47% of the mean difference. The measurements have errors too, and those of different laboratories sometimes differ severalfold. Only 9 of them aren't on metals (Ge(001), Si(001), TiO2(110), graphene), and there the median error is 31% (0.09 eV), or 26% in PBEsol.", "Against 26 measured adsorption energies of metal atoms, nearly all on metals, r²SCAN+rVV10's median error is 26% (0.53 eV; always guessing the measured median gives 15%), and it binds too strongly in 21. That misses our mark of 10%.", "A harder search from other starts, begun on another potential, was made for 19 random cases of this sort (4 slower ones, on the less symmetric faces above all, had not ended, and may do worse). It changed 1 of 18 barriers by over 0.03 eV (+0.12 eV), and 3 more had a value in only one of the searches. Rearranged structures are only met by chance, and it met one over 0.1 eV below the usual search's lowest in 4 of those cases. In one its lowest site was 0.1 eV (3%) lower.", "Thicker or wider slabs of this sort weren't tried with an adatom."], "meanings": "An adsorption energy is from the clean slab and the free atom, and is negative where the atom binds. A barrier for hopping is the highest saddle on the lowest route that was found from the adatom's lowest site to a copy of it, less that site's energy. A structure counts as rearranged, and not as a site, if an atom of the slab has left its place, or if the adatom lies over 2 Å below where it would touch the slab from above (by covalent radii). The capping O isn't counted in that height, so a site may lie between the caps or under them. At a site no such O has come off the slab. Hydrogen isn't counted in that height, and at a site the hydrogens may have turned, and one may have left its atom, by up to 4.2 Å.", "doubts": ["Some of these results are doubtful; see the notes after them."], "energies_eV": {"barrier for hopping, in the easiest direction": {"r²SCAN+rVV10": 0.221, "PBEsol": 0.194}, "adsorption energy at the search's lowest site, which is only metastable": {"r²SCAN+rVV10": -0.315, "rev-vdW-DF2": -0.177, "PBEsol": -0.406, "HSE06+D3(BJ)": -0.398}, "adsorption energy in a structure with a surface bond to H opened": {"r²SCAN+rVV10": -1.008, "rev-vdW-DF2": -0.533, "PBEsol": -0.74}}, "not_found": ["The barrier for hopping in the easiest direction isn't given in rev-vdW-DF2, as rev-vdW-DF2's lowest route has its top on a detour to a site that is about as low, from which the atom moves on over about 0.08 eV on the corrected potential. That route's top lies 0.14 eV above the site.", "HSE06 has no barrier for hopping in the easiest direction, as it puts the saddle's structure 0.048 eV below the site's."], "agreement_between_methods": ["The barrier for hopping spans 0.027 eV among these 2 methods, or 13% of their mean size.", "The adsorption energy spans 0.229 eV among these 4 methods, or 71% of their mean size.", "The adsorption energy in a structure with a surface bond to H opened spans 0.475 eV among these 3 methods, or 62% of their mean size.", "The separate search in PBEsol found the directions unlike, with a barrier of 0.463 eV in any but the easiest.", "They agree on the sign of each energy that more than one of them gives."], "rates_per_second": {"about": "At 25, 100, 250 and 400 °C, for crossing one copy of that saddle from the site that its barrier counts from, by transition-state theory with no tunnelling or recrossing. Every method takes r²SCAN+rVV10's prefactors, which treat the adatom alone, on a held slab, as a quantum harmonic oscillator. The prefactors haven't been checked against measurements, and an error of 0.1 eV in a barrier changes a rate 49-fold at 25 °C and 5.6-fold at 400 °C.", "hopping, in the easiest direction": {"prefactor": "9.1e12, 9.1e12, 9.1e12, 9.0e12 (from vibrations of 1.2, 1.6 and 2.2 THz at the site, and 0.6 and 0.8 THz across the saddle)", "r²SCAN+rVV10": "1.7e9, 9.4e9, 6.7e10, 2.0e11", "PBEsol": "4.8e9, 2.2e10, 1.2e11, 3.2e11", "fastest_over_slowest": "2.9, 2.3, 1.8, 1.6"}}, "routes_in_r²SCAN+rVV10": {"barrier for hopping, in the easiest direction": "Routes of this height span the whole plane. On the corrected potential one of them has 2 moves, of 3.9 and 4.5 Å, and advances by (5.4, -5.4) Å."}, "sites_and_saddles_in_r²SCAN+rVV10": {"lowest site": {"nearest_neighbours_A": "1 H at 2.48, 1 O at 2.76, 1 H at 2.82, 1 Si at 2.97, 1 Si at 3.01, 1 H at 3.11, 1 O at 3.29, 2 Si at 3.35, 1 H at 3.45, 1 Si at 3.53", "height_over_the_clean_slab's_outermost_atom_A": -0.95, "most_displaced_atom_of_the_slab_but_any_H_that_keeps_its_bond": "O, by 0.28 Å", "adatom's_Bader_charge_e": 0.14, "adatom's_Hirshfeld_moment_muB": 0.0, "highest_filled_and_lowest_empty_level_at_the_sampled_k_points_from_the_vacuum_eV": {"r²SCAN+rVV10": [-5.06, -3.51], "HSE06+D3(BJ)": [-5.32, -3.34]}, "atoms_around_the_adatom_A": "Zn 0.00 0.00 0.00; H -0.32 -2.32 0.80; O 2.72 -0.09 0.46; H -0.30 2.78 0.34; Si 1.25 -1.58 -2.19; Si -1.57 1.26 -2.24; H -3.09 -0.01 0.35; O -0.22 -3.24 0.52; Si -0.67 3.10 -1.08; Si 3.11 -0.63 -1.07; H 3.30 0.61 0.80; Si -0.15 -0.17 -3.52; Si -3.41 0.35 -1.07; Si 0.32 -3.44 -1.05"}, "saddle of the hop": {"energy_over_the_lowest_site_eV": 0.221, "nearest_neighbours_A": "1 H at 2.94, 1 H at 2.98", "height_over_the_clean_slab's_outermost_atom_A": 1.6, "most_displaced_atom_of_the_slab_but_any_H_that_keeps_its_bond": "O, by 0.02 Å", "adatom's_Bader_charge_e": 0.02, "adatom's_Hirshfeld_moment_muB": 0.0, "highest_filled_and_lowest_empty_level_at_the_sampled_k_points_from_the_vacuum_eV": {"r²SCAN+rVV10": [-5.02, -3.48], "HSE06+D3(BJ)": [-5.29, -3.31]}, "adatom's_rough_share_of_the_motion_along_the_path": 0.98, "atoms_around_the_adatom_A": "Zn 0.00 0.00 0.00; H 1.26 1.44 -2.23; H -1.49 -1.31 -2.23; Si 0.89 1.80 -3.63; Si -1.84 -0.93 -3.63; H -3.53 1.76 -1.58"}, "other site 1": {"energy_over_the_lowest_site_eV": 0.007, "nearest_neighbours_A": "1 O at 2.90, 1 Si at 2.90, 1 H at 2.93, 1 Si at 2.96, 1 H at 2.98, 1 H at 3.04, 1 O at 3.19, 1 Si at 3.41, 1 Si at 3.42, 1 Si at 3.46", "height_over_the_clean_slab's_outermost_atom_A": -1.01, "most_displaced_atom_of_the_slab_but_any_H_that_keeps_its_bond": "O, by 0.27 Å", "adatom's_Bader_charge_e": 0.14, "adatom's_Hirshfeld_moment_muB": 0.0, "highest_filled_and_lowest_empty_level_at_the_sampled_k_points_from_the_vacuum_eV": {"r²SCAN+rVV10": [-4.89, -3.34]}, "atoms_around_the_adatom_A": "Zn 0.00 0.00 0.00; O 2.85 -0.05 0.56; Si 1.34 -1.46 -2.12; H -0.21 2.89 0.41; Si -1.48 1.37 -2.17; H 0.40 -2.70 1.19; H -3.01 0.10 0.41; O -0.18 -3.14 0.56; Si 3.22 -0.54 -0.99; Si -0.58 3.21 -1.00; Si -0.06 -0.05 -3.46; Si -3.32 0.47 -1.01; Si 0.42 -3.34 -0.99; H 3.40 0.66 0.90"}, "other site 2": {"energy_over_the_lowest_site_eV": 0.114, "nearest_neighbours_A": "1 H at 2.48, 1 O at 2.70, 1 H at 3.02, 1 O at 3.33, 1 H at 3.36, 1 Si at 3.38, 1 H at 3.40, 1 Si at 3.59, 1 Si at 3.72, 1 Si at 3.90", "height_over_the_clean_slab's_outermost_atom_A": 0.78, "most_displaced_atom_of_the_slab_but_any_H_that_keeps_its_bond": "O, by 0.34 Å", "adatom's_Bader_charge_e": 0.09, "adatom's_Hirshfeld_moment_muB": 0.0, "highest_filled_and_lowest_empty_level_at_the_sampled_k_points_from_the_vacuum_eV": {"r²SCAN+rVV10": [-5.01, -3.46]}, "atoms_around_the_adatom_A": "Zn 0.00 0.00 0.00; H -2.34 -0.59 -0.57; O 0.23 2.37 -1.26; H 2.66 -0.29 -1.41; O -2.96 -0.82 -1.28; H 0.78 3.12 -0.98; Si 0.56 1.81 -2.80; H -0.14 -3.09 -1.40; Si 2.25 0.06 -2.80; Si -2.25 -1.02 -2.78; Si -0.49 -2.68 -2.80"}, "structure with a surface bond to H opened": {"found": "Apart from the search, by a relaxation that began with the atom inside such a bond. Here one O–H bond has gone from 0.96 to 3.24 Å, with that H 1.50 Å from the adatom. Any other method relaxed this structure.", "nearest_neighbours_A": "1 H at 1.50, 1 O at 1.81", "height_over_the_clean_slab's_outermost_atom_A": 0.48, "most_displaced_atom_of_the_slab_but_any_H_that_keeps_its_bond": "H, by 2.63 Å, with its neighbours 1 Zn at 1.50 Å", "adatom's_Hirshfeld_moment_muB": 0.0, "atoms_around_the_adatom_A": "Zn 0.00 0.00 0.00; H -0.10 0.99 1.12; O -0.44 -1.48 -0.95; O 1.81 0.87 -1.04; H 2.24 1.53 -0.48; Si -0.15 -2.03 -2.44; Si 2.49 0.58 -2.58; H -3.53 1.27 -1.10; Si 0.74 -0.34 -3.83"}}, "in_the_other_searches": {"rev-vdW-DF2": {"lowest site": {"nearest_neighbours_A": "1 H at 2.43, 1 O at 2.78, 1 H at 2.79, 1 H at 3.10, 1 O at 3.30, 1 Si at 3.33, 1 Si at 3.39, 1 H at 3.45, 2 Si at 3.53, 1 Si at 3.76, 1 Si at 3.79, 1 Si at 3.99", "size_of_the_adatom's_moment_muB": 0.0}, "saddle of the easiest hop": {"nearest_neighbours_A": "1 O at 2.88, 1 O at 2.99, 1 H at 3.02, 1 H at 3.06, 1 Si at 3.08, 1 Si at 3.26, 1 H at 3.32, 1 Si at 3.47, 1 Si at 3.51, 1 H at 3.57, 1 Si at 3.60, 1 Si at 3.65", "size_of_the_adatom's_moment_muB": 0.0}}, "PBEsol": {"lowest site": {"nearest_neighbours_A": "1 H at 2.47, 1 H at 2.81, 2 Si at 2.87, 1 O at 2.89, 1 H at 3.05, 1 O at 3.29, 1 Si at 3.30, 1 Si at 3.37, 1 Si at 3.38", "size_of_the_adatom's_moment_muB": 0.0}, "saddle of the easiest hop": {"nearest_neighbours_A": "1 H at 2.46, 1 H at 2.61, 1 Si at 2.79, 1 Si at 2.83, 1 Si at 2.86, 1 Si at 2.94, 1 O at 3.02, 1 Si at 3.10", "size_of_the_adatom's_moment_muB": 0.0}}}, "clean_surface": {"band_edges_on_a_Γ_centred_2x2_mesh_from_the_vacuum_eV": {"r²SCAN+rVV10": [-4.86, -3.55], "HSE06+D3(BJ)": [-5.15, -3.41]}, "the_same_at_the_k_points_of_the_adatom's_runs,_which_can_miss_the_edges": {"r²SCAN+rVV10": [-4.92, -3.38], "HSE06+D3(BJ)": [-5.21, -3.23]}}, "free_atom": {"moment_muB": {"r²SCAN+rVV10": 0.0, "rev-vdW-DF2": 0.0, "PBEsol": 0.0, "HSE06+D3(BJ)": 0.0}}, "notes_on_the_results": {"doubts": ["The search's lowest site opens no bond of the surface's caps. A separate start, with the atom inside one of the surface's bonds to H, ended with one O–H bond open, 0.69 eV lower in r²SCAN+rVV10. So any barriers are those of a metastable adatom, and the barrier to that reaction wasn't calculated.", "The search in rev-vdW-DF2 and PBEsol ended with a site or path that DFT hadn't converged and that might change a barrier.", "The search in PBEsol stopped at its limit of paths or time, with rival routes untraced, so a barrier may be too high, and the direction that is called the easiest is only the easiest that was found.", "In rev-vdW-DF2 the routes are those of an earlier round of the search. The last round's corrected potential lost one of them, or put its site or top at a point that DFT hadn't converged, within 0.1 eV.", "At the saddle of the hop the curvature along the estimated path is +0.27 eV/Å² in rev-vdW-DF2, so it may be a shallow dip beside a slightly higher saddle.", "For the lowest site, the program warned in HSE06+D3(BJ) that D3's coefficients switch near this geometry, which affects the adsorption energy."]}, "run_times": ["r²SCAN+rVV10 relaxation of a clean slab (84 atoms): 84 s on 16 vCPUs (AMD EPYC).", "search for sites and paths on the learned potential PET-MAD-S v1.6.0 (85 atoms): 827 s on 8 vCPUs (AMD EPYC).", "r²SCAN+rVV10 single points that steer the search in the DFT code, 32 runs (85 atoms): 24 to 141 s each on 16 vCPUs (AMD EPYC, Intel Xeon).", "search for sites and paths on the learned potential PET-MAD-S v1.6.0, corrected to the DFT points so far, 7 runs (85 atoms): 171 to 5,726 s each on 8 vCPUs (AMD EPYC, Intel Xeon).", "r²SCAN+rVV10 points that settle a minimum, and its search for lower states, in the DFT code, 7 runs (85 atoms): 107 to 964 s each on 16 vCPUs (AMD EPYC, Intel Xeon).", "r²SCAN+rVV10 points that settle a saddle, and its search for lower states, in the DFT code, 5 runs (85 atoms): 169 to 331 s each on 16 vCPUs (AMD EPYC).", "search for sites between the caps, on the learned potential PET-MAD-S v1.6.0 (85 atoms): 101 s on 16 vCPUs (Intel Xeon).", "search for sites between the caps, on the learned potential PET-OMat-S v1.0.0 (85 atoms): 143 s on 16 vCPUs (AMD EPYC).", "r²SCAN+rVV10 single point of a clean slab, with the search for lower states, in the DFT code (84 atoms): 50 s on 16 vCPUs (AMD EPYC).", "r²SCAN+rVV10 states of a free atom in the DFT code (1 atoms): 24 s on 8 vCPUs (AMD EPYC).", "r²SCAN+rVV10 single point of a clean slab, for its band edges, in the DFT code (84 atoms): 11 s on one H200.", "rev-vdW-DF2 relaxation of a clean slab, 2 runs (84 atoms): 27 to 84 s each on 16 vCPUs (AMD EPYC).", "rev-vdW-DF2 points that settle a minimum, and its search for lower states, in the DFT code, 2 runs (85 atoms): 49 to 72 s each on one H100.", "PBEsol relaxation of a clean slab, 2 runs (84 atoms): 25 to 59 s each on 16 vCPUs (AMD EPYC, Intel Xeon).", "PBEsol points that settle a minimum, and its search for lower states, in the DFT code, 3 runs (85 atoms): 22 to 86 s each on one H100.", "r²SCAN+rVV10 single points for the adatom's vibrations in the DFT code, 3 runs (85 atoms): 61 to 191 s each on 16 vCPUs (AMD EPYC, Intel Xeon).", "rev-vdW-DF2 single point of a clean slab, with the search for lower states, in the DFT code (84 atoms): 55 s on 16 vCPUs (AMD EPYC).", "rev-vdW-DF2 states of a free atom in the DFT code (1 atoms): 20 s on 8 vCPUs (AMD EPYC).", "rev-vdW-DF2 points that settle a minimum, and its search for lower states, in the DFT code, 7 runs (85 atoms): 97 to 1,418 s each on 16 vCPUs (AMD EPYC, Intel Xeon).", "rev-vdW-DF2 points that settle a saddle, and its search for lower states, in the DFT code, 42 runs (85 atoms): 73 to 914 s each on 16 vCPUs (AMD EPYC, Intel Xeon).", "rev-vdW-DF2 single points that steer the search in the DFT code, 78 runs (85 atoms): 22 to 131 s each on 16 vCPUs (AMD EPYC, AMD EPYC 9755, Intel Xeon, Intel Xeon Platinum 8259CL, Intel Xeon Platinum 8375C, Intel Xeon Platinum 8488C).", "search for sites and paths on the learned potential PET-MAD-S v1.6.0, corrected to the DFT points so far, 2 runs (85 atoms): 2,864 to 4,071 s each on 16 vCPUs (AMD EPYC).", "search for sites and paths on the learned potential PET-OMat-S v1.0.0, corrected to the DFT points so far, 18 runs (85 atoms): 706 to 1,991 s each on 16 vCPUs (AMD EPYC, Intel Xeon).", "rev-vdW-DF2 single points that steer the search in the DFT code, 16 runs (85 atoms): 10 to 19 s each on one H100.", "rev-vdW-DF2 points that settle a saddle, and its search for lower states, in the DFT code, 11 runs (85 atoms): 30 to 109 s each on one H100.", "PBEsol single point of a clean slab, with the search for lower states, in the DFT code (84 atoms): 62 s on 16 vCPUs (AMD EPYC).", "PBEsol states of a free atom in the DFT code (1 atoms): 13 s on 8 vCPUs (AMD EPYC).", "PBEsol points that settle a minimum, and its search for lower states, in the DFT code, 13 runs (85 atoms): 69 to 1,082 s each on 16 vCPUs (AMD EPYC, Intel Xeon).", "PBEsol points that settle a saddle, and its search for lower states, in the DFT code, 46 runs (85 atoms): 56 to 533 s each on 16 vCPUs (AMD EPYC, AMD EPYC 9755, Intel Xeon, Intel Xeon 6975P-C, Intel Xeon Platinum 8175M, Intel Xeon Platinum 8259CL).", "search for sites and paths on the learned potential PET-OMAD-S v1.0.0, corrected to the DFT points so far (85 atoms): 1,131 s on 8 vCPUs (AMD EPYC).", "PBEsol single points that steer the search in the DFT code, 147 runs (85 atoms): 16 to 159 s each on 16 vCPUs (AMD EPYC, AMD EPYC 9755, Intel Xeon, Intel Xeon 6975P-C, Intel Xeon Platinum 8259CL, Intel Xeon Platinum 8375C, Intel Xeon Platinum 8488C).", "search for sites and paths on the learned potential PET-OMAD-S v1.0.0, corrected to the DFT points so far, 24 runs (85 atoms): 1,095 to 7,527 s each on 16 vCPUs (AMD EPYC, Intel Xeon).", "PBEsol single points that steer the search in the DFT code, 33 runs (85 atoms): 8 to 15 s each on one H100.", "PBEsol points that settle a saddle, and its search for lower states, in the DFT code, 22 runs (85 atoms): 22 to 102 s each on one H100.", "HSE06+D3(BJ) single point of a clean slab, with the search for lower states, in the DFT code (84 atoms): 31 s on one H100.", "HSE06+D3(BJ) states of a free atom in the DFT code (1 atoms): 50 s on 8 vCPUs (AMD EPYC).", "HSE06+D3(BJ) single point of a clean slab, for its band edges, in the DFT code (84 atoms): 13 s on one H100.", "HSE06+D3(BJ) single points, with the search for lower states, in the DFT code (85 atoms): 854 s on 32 vCPUs (Intel Xeon).", "r²SCAN+rVV10 points that settle a minimum, and its search for lower states, in the DFT code (85 atoms): 64 s on one H100."]}